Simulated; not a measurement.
{"formula": "Fr2Fe2Cl7", "space_group": "Cm", "property": "electric field gradients and quadrupole couplings", "method": {"name": "r²SCAN+U+rVV10 (U = 2.5 eV on Fe)", "program": "dft", "known_error": "In our tests on 74 crystals, none a known magnet or with a U, 83 quadrupole couplings lay typically 10% from the measured ones, but small ones can be far off, and in four salts with nearly degenerate d orbitals Fe's Mössbauer splittings were mostly 1.6 to 3 times too large."}, "notes": ["The gradients are for atoms at rest. Vzz is the tensor's principal value of largest size. A coupling is the size of eQVzz/h, for the isotope's tabulated quadrupole moment Q (Stone, IAEA, INDC(NDS)-0833, 2021). A site's number counts its element's sites in the structure's order.", "We haven't compared a gradient at Fr with measurement, so the known error doesn't cover it.", "The gradients are those of the magnetic state, whose order, uneven filling of the orbitals or slight distortion can give a site a gradient or an asymmetry that the structure's symmetry forbids. Where it makes a site's atoms differ, the largest is given. An NQR line leaves out the hyperfine field of that order, which would split it.", "The values leave out spin–orbit coupling.", "The remaining notes are on the crystal's structure and ground state.", "Nearly all the compounds of Fr from which the hull is built are copies of like elements' compounds, so a missing competing phase is likelier than usual.", "In our tests on five chlorides and bromides, the gap in r²SCAN with a U was up to 1.5 eV too narrow.", "r²SCAN+U+rVV10 can choose the wrong magnetic order, or give one to a crystal that really has none.", "With a U, an order of the d orbitals can distort a crystal far more than it really does."], "caution": "Some of these results are doubtful; see the notes after them.", "values": {"sites": {"Fr": {"Vzz_1e21_V_per_m2": -11.8, "asymmetry": 0.82}, "Fe1": {"Vzz_1e21_V_per_m2": -6.33, "asymmetry": 0.31}, "Fe2": {"Vzz_1e21_V_per_m2": 0.84, "asymmetry": 0.39}, "Cl1": {"Vzz_1e21_V_per_m2": 8.13, "asymmetry": 0.14, "Vzz_axis": "towards a neighbouring Fe", "isotope": "35Cl", "quadrupole_coupling_size_MHz": 16.1, "highest_NQR_line_MHz": 8.05}, "Cl2": {"Vzz_1e21_V_per_m2": 13.2, "asymmetry": 0.2, "Vzz_axis": "towards a neighbouring Fe", "isotope": "35Cl", "quadrupole_coupling_size_MHz": 26.0, "highest_NQR_line_MHz": 13.1}, "Cl3": {"Vzz_1e21_V_per_m2": 9.47, "asymmetry": 0.11, "Vzz_axis": "towards a neighbouring Fe", "isotope": "35Cl", "quadrupole_coupling_size_MHz": 18.7, "highest_NQR_line_MHz": 9.38}, "Cl4": {"Vzz_1e21_V_per_m2": 8.59, "asymmetry": 0.06, "Vzz_axis": "towards a neighbouring Fe", "isotope": "35Cl", "quadrupole_coupling_size_MHz": 17.0, "highest_NQR_line_MHz": 8.49}, "Cl5": {"Vzz_1e21_V_per_m2": 9.56, "asymmetry": 0.08, "Vzz_axis": "towards a neighbouring Fe", "isotope": "35Cl", "quadrupole_coupling_size_MHz": 18.9, "highest_NQR_line_MHz": 9.46}}}, "structure": {"cell": {"a": 11.624, "b": 12.383, "c": 6.132, "beta": 120.73}, "sites": [["Fr", "4b", 0, 0.2043, 0], ["Fe", "2a", 0.238, 0, 0.6139], ["Fe", "2a", 0.7162, 0, 0.3433], ["Cl", "2a", 0.262, 0, 0.2754], ["Cl", "2a", 0.5032, 0, 0.0263], ["Cl", "2a", 0.7279, 0, 0.7132], ["Cl", "4b", 0.1837, 0.1643, 0.6886], ["Cl", "4b", 0.3131, 0.3512, 0.3157]], "relaxed_in": "r²SCAN+U+rVV10 (U = 2.5 eV on Fe)", "starting_structure": "a guess, made by putting other elements into another crystal's structure, with its cell estimated from like compounds, by learned potentials and a fit to DFT's volumes"}, "ground_state": {"method": "r²SCAN+U+rVV10", "program": "dft", "energy_above_hull_meV_per_atom": 102, "magnetic_order": "antiferromagnetic", "kind_of_order_is_decided_in_this_method": false}, "notes_on_the_results": {"notes": ["By Löwdin's projections, Cl2's p orbital along the axis of Vzz holds 1.74 electrons, and the two across it 1.93 each on average; Cl3's p orbital along the axis of Vzz holds 1.75 electrons, and the two across it 1.91 each on average; Cl5's p orbital along the axis of Vzz holds 1.76 electrons, and the two across it 1.92 each on average. These counts move charge from anions to cations, so they compare only between sites with like neighbours, and to about 0.03 electron. In our tests an imbalance of under 0.2 electron followed the gradient poorly.", "Where the asymmetry is near 1, Vzz's sign and axis say little.", "The remaining notes are on the crystal's structure and ground state.", "The crystal's relaxation began in space group C2/m with 11 atoms in the primitive cell, and didn't keep that symmetry.", "The magnetic order is undecided, since the lowest states are too close to rank with confidence.", "The electrons with a U may settle in several states, and this is the lowest that a search found in this cell."]}, "run_times": {"this_property": ["r²SCAN+U+rVV10 single point with electric field gradients (22 atoms, 63 k-points, spin-polarised): 2.4 min on 16 vCPUs (Intel Xeon).", "r²SCAN+U+rVV10 single point (22 atoms, 63 k-points, spin-polarised): 2.5 min on 16 vCPUs (Intel Xeon).", "Together these used 78 vCPU-minutes."]}}